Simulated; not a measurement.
{"formula": "Mg16TiAl12", "space_group": "I-43m", "property": "Bader charges", "method": {"name": "r²SCAN, with Bader's analysis of the density", "program": "our DFT code", "known_error": "In our tests on over 100 crystals, our DFT code's and VASP's mean charges of an element differed by 0.01 e in the median, and by about 0.3 e at most, in perchlorates, where our DFT code's match a calculation with all the electrons."}, "notes": ["A Bader charge is not an oxidation state: in a salt it's usually smaller, and in an alloy it also counts how the atoms share the space.", "Our own script averages the atoms' charges, and gives any maximum of the density on a bond between two like atoms of a non-metal or metalloid to those atoms.", "Electrons between the atoms, as in an electride, count as an atom's unless the density has a maximum there.", "The remaining notes are on the crystal's structure and ground state.", "r²SCAN can give a metal moments that are too large, or that the real one lacks, and can choose the wrong order."], "caution": "The crystal's structure or ground state is in some doubt; see the notes after the results.", "values": {"mean_charges_e": {"Mg": 1.38, "Ti": 0.81, "Al": -1.91}, "mean_basin_volumes_Å3": {"Mg": 8.1, "Ti": 16.0, "Al": 34.7}}, "structure": {"cell": {"a": 10.396}, "sites": [["Mg", "8c", 0.1715, 0.1715, 0.1715], ["Mg", "24g", 0.143, 0.143, 0.4599], ["Ti", "2a", 0, 0, 0], ["Al", "24g", 0.0894, 0.0894, 0.7261]], "relaxed_in": "r²SCAN", "starting_structure": "a calculated one from the Materials Project"}, "ground_state": {"method": "r²SCAN", "program": "our DFT code", "energy_above_hull_meV_per_atom": 49, "magnetic_order": "ferromagnetic", "kind_of_order_is_decided_in_this_method": false}, "notes_on_the_results": {"notes": ["The remaining notes are on the crystal's structure and ground state.", "Learned potentials relaxed some other structures of this formula and put them higher, and DFT didn't calculate them, so one may still be lower.", "The magnetic order is undecided, since the lowest states are too close to rank with confidence."]}, "run_times": {"this_property": ["Our DFT code, r²SCAN single point with Bader charges (29 atoms, 6×6×6 k-mesh, spin-polarised): 65 s on 16 vCPUs (Intel Xeon)."]}}